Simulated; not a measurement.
{"formula": "SrFeRhGe2", "space_group": "I-4m2", "property": "altermagnetism and spin splitting", "method": {"name": "r²SCAN", "program": "dft", "known_error": "Its classing of a given order agreed with a second analysis for all 137 antiferromagnets in our tests, so it is as sure as the calculated order and structure."}, "notes": ["In the calculated order, spins are opposed in half of the Fe–Fe pairs at 4.15 Å and in all at 5.87 Å. The real crystal's pattern can be another.", "The remaining notes are on the crystal's structure and ground state.", "r²SCAN puts the magnetic metals Cr, Fe and Co too low in energy beside many of their compounds, so one that has been made can seem unstable, most of all where that element is among its competing phases.", "r²SCAN can give a metal moments that are too large, or that the real one lacks, and can choose the wrong order."], "caution": "The crystal's structure or ground state is in some doubt; see the notes after the results.", "values": {"is_altermagnet": false, "largest_spin_moment_within_a_sphere_μB": 2.65}, "structure": {"cell": {"a": 4.149, "c": 10.931}, "sites": [["Sr", "2a", 0, 0, 0], ["Fe", "2c", 0, 0.5, 0.25], ["Rh", "2d", 0, 0.5, 0.75], ["Ge", "4e", 0, 0, 0.3692]], "relaxed_in": "r²SCAN", "starting_structure": "a calculated one from the Alexandria database"}, "ground_state": {"method": "r²SCAN", "program": "dft", "energy_above_hull_meV_per_atom": 75, "magnetic_order": "antiferromagnetic"}, "notes_on_the_results": {"notes": ["It isn't an altermagnet, since a translation takes one spin's atoms to the other's, which makes the two spins' bands the same at every k-point. None of the orders that were searched is one.", "The remaining notes are on the crystal's structure and ground state.", "In its magnetic order, a distortion strains the crystal by up to 0.8% and shifts atoms by up to 0.02 Å, which is averaged out in the structure that is given."]}}